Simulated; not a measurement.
{"formula": "Ta2PtSe6", "space_group": "C2/m", "property": "plasma frequency and Fermi velocity", "method": {"name": "r²SCAN+rVV10", "program": "The DFT code and BoltzTraP2 26.3.1", "known_error": "In our tests on 28 metals, its plasma frequencies missed the measured ones by 13% in the median and were mostly too high, most of all in the magnets Fe and FeSn, at 1.7 and 2.6 times the measured."}, "notes": ["BoltzTraP2 interpolated the bands from 2054 irreducible k-points. The sums over the Fermi surface are at 300 K, without spin–orbit coupling, averaged over magnetic domains. The plasma frequency is Drude's, unscreened. All electrons are taken to have one mean free path λ, which isn't calculated. Correlations that make electrons heavier are left out.", "These are the figures of the magnetic order that is given, and can change much with that order."], "caution": "The crystal's structure or ground state is in some doubt; see the notes after the results.", "structure": {"cell": {"a": 13.836, "b": 3.563, "c": 8.514, "beta": 106.16}, "sites": [["Pt", "2a", 0, 0, 0], ["Ta", "4i", 0.3238, 0, 0.6402], ["Se", "4i", 0.1308, 0, 0.5491], ["Se", "4i", 0.1863, 0, 0.1403], ["Se", "4i", 0.4826, 0, 0.1968]], "relaxed_in": "r²SCAN+rVV10", "starting_structure": "a calculated one from the Alexandria database"}, "values": {"plasma_frequency_eV": 2.37, "rms_fermi_velocity_1e5_m_per_s": 4.1, "resistivity_times_mean_free_path_1e-16_ohm_m2": 38.7, "lowest_plasma_frequency_eV": 0.79, "highest_plasma_frequency_eV": 3.35, "resistivity_times_mean_free_path_along_best_axis_1e-16_ohm_m2": 21.5, "resistivity_times_mean_free_path_along_worst_axis_1e-16_ohm_m2": 214}, "ground_state": {"method": "r²SCAN+rVV10", "program": "dft", "energy_above_hull_meV_per_atom": 66, "magnetic_order": "antiferromagnetic"}, "notes_on_the_results": {"notes": ["The plasma frequency is 3.35 eV along b, 2.25 at 26° from the normal to the ab plane and 0.79 along [10−1], with a root mean square of 2.37. On their own k-mesh, these sums have 0.29 states per eV and atom at the Fermi level.", "The resistivity times λ is 21.5 × 10⁻¹⁶ Ω m² along b, 37.9 at 26° from the normal to the ab plane and 214 along [10−1], with a harmonic mean of 38.7.", "The remaining notes are on the crystal's structure and ground state.", "The crystal lies 66 meV per atom above another structure of this formula, one built by analogy with a form of Ta₂PdSe₆, in space group C2/m too but with its atoms arranged differently.", "Only some starts reach its moments, and DFT often gives such a metal moments that the real one lacks, so this one's may not be real.", "In its magnetic order, a distortion strains the crystal by up to 0.3% and shifts atoms by up to 0.03 Å, which is averaged out in the structure that is given."]}, "run_times": {"this_property": ["r²SCAN+rVV10 single point with band energies, 11 runs (18 atoms, 240 k-points, spin-polarised): from 1.8 min (bands at 106 k-points) to 3.6 min (bands at 320 k-points) on 16 vCPUs (AMD EPYC), summing to 31 min.", "BoltzTraP2, band interpolation and Boltzmann transport, 4 runs (18 atoms): from 4 s (14 bands, 106 irreducible k-points) to 17 s (14 bands, 2,054 irreducible k-points) on 4 vCPUs (AMD EPYC), summing to 32 s.", "Together these used 8.2 vCPU-hours."]}}